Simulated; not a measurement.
{"formula": "ZnGa2O4", "space_group": "Imma", "property": "vacancy", "of": {"defect": "Zn vacancy", "charge": 0}, "method": {"name": "r²SCAN supercell, relaxed in a fixed cell", "program": "dft", "known_error": "In 25 pure metals the vacancy's energy was 0.3 eV from the measured one on average and up to 1.1 eV off, and five vacancies other than O's in compounds with a gap were 0.2 to 1.1 eV too low; no alloy or metallic compound was checked, and of magnetic compounds only two oxides, whose O vacancies were 0.3 and 0.9 eV too high."}, "notes": ["It is in a supercell of 84 atoms that repeats every 10.2 Å.", "In the compound the chemical potential of Zn is at most its element's, and wherever it is lower, the vacancy costs less by as much.", "Only the neutral defect was calculated, though in a crystal with a gap a charged one may cost less.", "The remaining notes are on the crystal's structure and ground state.", "The gap of an oxide of Zn, Cd, In or tetravalent Sn in r²SCAN is often half the real one."], "caution": "Some of these results are doubtful; see the notes after them.", "structure": {"cell": {"a": 5.811, "b": 5.934, "c": 8.328}, "sites": [["Zn", "4c", 0.25, 0.25, 0.25], ["Ga", "4a", 0, 0, 0], ["Ga", "4e", 0, 0.25, 0.6347], ["O", "8h", 0, 0.005, 0.2354], ["O", "8i", 0.2352, 0.25, 0.9979]], "relaxed_in": "r²SCAN", "starting_structure": "a guess, made by putting other elements into another crystal's structure, and relaxing or resizing it with learned potentials"}, "values": {"formation_energy_with_its_atom_put_in_its_element_eV": 5.68, "the_same_with_no_atom_moved_eV": 6.7, "element_as": "hcp Zn (space group P6_3/mmc)", "change_of_net_moment_muB": null}, "ground_state": {"method": "r²SCAN", "program": "dft", "energy_above_hull_meV_per_atom": 57, "magnetic_order": "none"}, "notes_on_the_results": {"notes": ["Relaxing moves the nearest atoms: 6 O by 0.07 Å outwards.", "It has no moment. A state with 2.0 μB lies 0.06 eV lower in this cell. It was set aside, since it lies higher once each has its estimated correction for band filling. That estimate is rough for such a vacancy, so its moment is unsure. The crystal's gap in r²SCAN is 2.08 eV, and the vacancy leaves 2.0 holes in the valence band or near it. Electrons or holes crowd the band of so small a cell, and an estimate of that, 0.27 eV, has been taken off the energy. Even so, the vacancy's energy can lie 0.5 eV from a lone one's.", "Many real oxides, nitrides and halides trap a hole on one or two anions beside a cation's vacancy, and a functional without exact exchange tends to spread it. So such a vacancy's empty levels may lie much deeper in the gap, and nothing here shows that it is a shallow acceptor.", "A learned potential (PET-OMat) gave DFT its first guess. It also pushed the atoms around this vacancy to look for other minima, and the lowest that it reached in that way led DFT to a higher form. Four further starting structures for DFT had a new bond between two of the vacancy's anions. Those gave no clearly lower form. Also relaxed: the same site from a pushed guess, 0.35 eV higher (its largest move is Zn's 1.58 Å and its shortest new contact is O–Zn at 2.07 Å); the same site from a starting structure with bonded anions, 0.86 eV higher (its largest move is O's 0.73 Å and its shortest new contact is O–O at 1.50 Å); the same site from a starting structure with bonded anions, 1.32 eV higher (its largest move is O's 0.93 Å and its shortest new contact is O–O at 1.49 Å).", "The remaining notes are on the crystal's structure and ground state.", "The crystal lies 57 meV per atom above another structure of this formula, one from the Materials Project in space group Fd-3m."]}, "run_times": {"this_property": ["The learned potential PET-OMat, relaxations of a supercell with a vacancy (83 atoms, 1 defect position): 51 s on 16 vCPUs (Intel Xeon).", "r²SCAN relaxation in a fixed cell, 11 runs (8 k-points): from 22 s (83 atoms, 5 steps) to 66 s (83 atoms, spin-polarised, 5 steps) on 16 vCPUs (AMD EPYC), summing to 8.9 min.", "r²SCAN single point, 14 runs (83 atoms): from 14 s (8 k-points) to 1.8 min (8 k-points, spin-polarised) on 16 vCPUs (AMD EPYC), summing to 12 min.", "r²SCAN single point, 2 runs (14 atoms): 7 s (48 k-points) and 15 s (162 k-points) on 4 vCPUs (AMD EPYC).", "Together these used 5.9 vCPU-hours.", "Its runs, timed or not, include those on the perfect crystal, but not any shared ones behind its element's energy."]}}